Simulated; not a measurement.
{"formula": "BiCdO2At", "space_group": "P2_1/m", "property": "effective masses", "method": {"name": "r²SCAN+rVV10 without spin–orbit coupling or phonons, as the bare bands' conductivity masses, averaged over each edge's carriers at 300 K", "program": "The DFT code and BoltzTraP2 26.3.1", "known_error": "Without spin–orbit coupling, masses in compounds of Tl, Pb, Bi, Po or At can be far off, and in our tests on two lead chalcogenides were about four times the measured ones or more."}, "notes": ["A carrier's mass is the harmonic mean over directions.", "The distance to the next band is the least at one k-point, among the states within 0.1 eV of the edge.", "Spin–orbit coupling on its heavy atoms can change the masses markedly.", "Coordinates of k are in the reciprocal axes of the conventional cell.", "The remaining notes are on the crystal's structure and ground state.", "Nearly all the compounds of At from which the hull is built are copies of like elements' compounds, so a missing competing phase is likelier than usual.", "Spin–orbit coupling, left out unless a result names it, is strong in At. In our r²SCAN tests it raised four astatides' formation energies by 0.2 eV per At atom, lowered KAtF₄'s by as much, and narrowed the astatides' gaps by up to 0.9 eV.", "The gap of an oxide of Zn, Cd, In or tetravalent Sn in r²SCAN+rVV10 is often half the real one.", "With spin–orbit coupling a gap in r²SCAN+rVV10 is usually too narrow, so it needn't be nearer the real one than the gap without."], "caution": "Some of these results are doubtful; see the notes after them.", "values": {"electron_mass_mₑ": 0.46, "electron_masses_by_direction_mₑ": {"normal to the bc plane": 0.28, "along c": 0.49, "along b": 1.1}, "electron_density_of_states_mass_mₑ": 0.52, "effective_density_of_conduction_states_at_300_K_per_cm3": 9.4e+18, "conduction_bottom_at": "zone-boundary point k = (0, 0, 0.5)", "distance_to_the_next_conduction_band_eV": 1.44, "hole_mass_mₑ": 1.1, "hole_masses_by_direction_mₑ": {"along b": 0.46, "along c": 2.0, "normal to the bc plane": 42}, "hole_density_of_states_mass_mₑ": 2.3, "effective_density_of_valence_states_at_300_K_per_cm3": 8.8e+19, "valence_top_at": "Γ", "distance_to_the_next_valence_band_eV": 0.13}, "structure": {"cell": {"a": 7, "b": 4.24, "c": 7.7, "beta": 98.14}, "sites": [["Bi", "2e", 0.1625, 0.25, 0.3979], ["Cd", "2e", 0.1278, 0.25, 0.893], ["O", "2e", -0.0083, 0.25, 0.1428], ["O", "2e", 0.9618, 0.25, 0.5978], ["At", "2e", 0.5131, 0.25, 0.7822]], "relaxed_in": "r²SCAN+rVV10", "starting_structure": "a guess, made by putting other elements into another crystal's structure, with its cell estimated from like compounds, by learned potentials and a fit to DFT's volumes"}, "ground_state": {"method": "r²SCAN+rVV10", "program": "dft", "energy_above_hull_meV_per_atom": 7, "magnetic_order": "none"}, "notes_on_the_results": {"notes": ["With spin–orbit coupling the valence top is at the zone-boundary point k = (0.5, 0, 0), so the holes' masses may differ from these."]}, "run_times": {"this_property": ["r²SCAN+rVV10 single point with band energies, 5 runs (10 atoms, 48 k-points): from 18 s (bands at 77 k-points) to 28 s (bands at 320 k-points) on 16 vCPUs (Intel Xeon), summing to 2.0 min.", "r²SCAN+rVV10 single point with band energies (10 atoms, 48 k-points, bands at 21 k-points): 26 s on 4 vCPUs (Intel Xeon).", "BoltzTraP2, band interpolation and Boltzmann transport (10 atoms, 4 bands, 598 irreducible k-points): 26 s on 4 vCPUs (Intel Xeon).", "Together these used 35 vCPU-minutes."]}}